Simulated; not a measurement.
{"formula": "BiCrPaO5", "space_group": "C2/c", "property": "band gap", "method": {"name": "HSE06, without phonons or spin–orbit coupling", "program": "dft", "known_error": "In our tests on 44 magnetic insulators of 3d metals, HSE06 missed the measured gap, mostly an edge of absorption, by 0.7 eV on average, and was usually too wide."}, "notes": ["Spin–orbit coupling, which is left out, may narrow this gap, as it does those of UO₃'s forms by 0.4 to 1.0 eV (Wei et al., 2025).", "Without it, HSE06's gaps for four of those are 0.3 to 1.3 eV wider than the measured ones.", "HSE06 can hold up moments and open a false gap in a compound that is really a metal, as many with one d electron or a mixed valence are.", "HSE06 with spin–orbit coupling isn't set up here for magnets.", "The remaining notes are on the crystal's structure and ground state.", "Few compounds of Pa have been made, so a missing competing phase is likelier than usual.", "The ground state's two gaps alone don't show whether spin–orbit coupling has inverted the bands.", "r²SCAN+U can choose the wrong magnetic order, or give one to a crystal that really has none."], "values": {"band_gap_eV": 0.89, "gap_type": "direct", "valence_top_at": "Γ", "conduction_bottom_at": "Γ", "least_direct_gap_eV": 0.89, "band_gap_with_spin_orbit_eV": null, "sizes_of_the_largest_moments_within_atomic_spheres_μB": {"Cr": 2.92}}, "structure": {"cell": {"a": 6.831, "b": 9.677, "c": 8.148, "beta": 108.68}, "sites": [["Bi", "4e", 0, 0.3306, 0.25], ["Cr", "4e", 0, 0.6641, 0.25], ["Pa", "4a", 0, 0, 0], ["O", "4e", 0, 0.066, 0.25], ["O", "8f", -0.0219, 0.217, 0.9402], ["O", "8f", 0.1559, 0.5072, 0.3993]], "relaxed_in": "r²SCAN+U (U = 1 eV on Cr)", "starting_structure": "a calculated one from the Alexandria database"}, "ground_state": {"method": "r²SCAN+U", "program": "dft", "energy_above_hull_meV_per_atom": 364, "band_gap_eV": 0.25, "band_gap_with_spin_orbit_eV": 0.16, "magnetic_order": "antiferromagnetic"}, "run_times": {"this_property": ["HSE06 single point with band energies, 3 runs (16 atoms, 30 k-points, bands at 5 k-points, spin-polarised): 4.7 to 7.8 min each on 16 vCPUs (Intel Xeon), summing to 19 min.", "PBEsol+U single point, 2 runs (16 atoms, 12 k-points, spin-polarised): 13 to 16 s each on 4 vCPUs (Intel Xeon).", "PBEsol+U search for the lowest filling of the orbitals (16 atoms, 12 k-points, spin-polarised, light settings): 46 s on 4 vCPUs (Intel Xeon).", "Together these used 5.1 vCPU-hours."]}}